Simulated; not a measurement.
{"formula": "Ca4SiP4", "space_group": "P4_2/nmc", "property": "spin–orbit splittings at the band edges", "method": {"name": "r²SCAN with spin–orbit coupling", "program": "dft", "known_error": "In our tests on 11 semiconductors with no atom heavier than tellurium, r²SCAN's split-off energies were typically 5% under the measured ones (in Carrier and Wei, arXiv:cond-mat/0403409), while its gaps are usually too narrow, and its spin splittings have had only one test against measurement (Sakano et al., arXiv:1205.3005)."}, "notes": ["The bands, and so the gap, were made self-consistent with spin–orbit coupling, with no atom moved.", "The crystal has an inversion, which with time reversal keeps every level twofold, so no band's spins are split.", "Coordinates of k are in the reciprocal axes of the conventional cell."], "caution": "The crystal's structure or ground state is in some doubt; see the notes after the results.", "structure": {"origin_choice": 2, "cell": {"a": 8.256, "c": 6.116}, "sites": [["Ca", "8g", 0.25, 0.0196, 0.5696], ["Si", "2a", 0.75, 0.25, 0.75], ["P", "8g", 0.25, 0.5224, 0.0435]], "relaxed_in": "r²SCAN", "starting_structure": "a calculated one from the Alexandria database"}, "values": {"r²SCAN_gap_without_the_coupling_eV": 0.81, "r²SCAN_gap_with_the_coupling_eV": 0.79, "valence_top_at": "near k = (0, 0, 0.1)", "conduction_bottom_at": "Γ", "valence_spin_splitting_meV": 0, "valence_spin_splitting_coefficient_α_eV_Å": 0, "conduction_spin_splitting_meV": 0, "conduction_spin_splitting_coefficient_α_eV_Å": 0}, "ground_state": {"method": "r²SCAN", "program": "dft", "energy_above_hull_meV_per_atom": 29, "magnetic_order": "none"}, "notes_on_the_results": {"notes": ["Without the coupling, neither edge is a threefold level that lies clear of the other bands, so no split-off energy is given.", "The remaining notes are on the crystal's structure and ground state.", "The crystal lies 29 meV per atom above another structure of this formula, one from the Materials Project in space group P-43n.", "At its size, the gap in r²SCAN is typically 20 to 40% too narrow, by our tests, and can be under half the real one."]}, "run_times": {"this_property": ["r²SCAN+SOC single point with band energies (18 atoms, 54 k-points, with a search for the band edges over many further k-points): 18 s on 16 vCPUs (AMD EPYC)."]}}